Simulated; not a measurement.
{"step": "CH3NH2* → CH2NH2* + H*", "face": "C49-TiSi₂(021)", "about": "Part of a network of reactions for the thermal atomic layer deposition of TiSi2 on itself. The slab was cut from the crystal at rev-vdW-DF2's lattice (a = 3.537, b = 13.585, c = 3.572 Å), and is 8.6 Å thick, with its lowest 56% of atoms held and Si outermost. In rev-vdW-DF2 it had the lowest surface energy, by only 0.1%, of 34 endings of 9 low-index faces that aren't polar, each in its smallest cell, at chemical potentials midway between those of the film's equilibria with its two neighbouring solids. In rev-vdW-DF2's tests of this slab with Cl, CO and an adatom, a finer k-mesh than the energies' moved an energy of adsorption by up to 0.010 eV (0.7%), a wider cell (where the site was the same) by 0.01 eV (0.8%), and more held layers by 0.04 eV (3.3%), where the percentages are of those energies' mean size. By rev-vdW-DF2's static energies this ending would take up more Si even at the film's Si-poor limit, so a lone fragment here binds to a face that would probably be partly covered. The solid TiSi2 of a cycle's reactions is the usual form, against which this one's static energy is -0.015 eV an atom in rev-vdW-DF2. The film is taken to be this form of the crystal, though it may grow in another, or be amorphous.", "method": "Plane-wave PAW DFT in our DFT code. rev-vdW-DF2 made the structures and vibrations, from starts that learned potentials proposed, and r²SCAN+rVV10, optB88-vdW and RPBE are single points on those structures. optB88-vdW is close kin to rev-vdW-DF2, so their agreement shows little, and RPBE has no dispersion, so it binds large fragments too weakly. A star marks what is adsorbed. Each fragment is alone in its cell on a clean face, where a film that grows is crowded and rough. Energies are electronic, with no zero-point energy unless they say so. The slab is Ti30Si60, with its lowest 50 atoms held, in a cell of 1.36 nm² by 25 Å, with a dipole correction. Its k-mesh is 2×2 shifted for structures and 3×3 for energies, which are extrapolated from a Gaussian smearing of 0.2 eV. Each energy had a search for lower electronic states. rev-vdW-DF2's also tested for a magnet, and the other methods have spin only where it found one. Wavenumbers are with the slab held still, so by the reduced mass the stretch of a bond to one of its atoms is too low, by up to about half where that atom is much the lighter. Reactants and products are each at their lowest found, and apart, from runs that aren't among those timed here. Free molecules and solids were relaxed in rev-vdW-DF2 too, in cells and meshes of their own, and each method has one cutoff for them and the slab. Atoms count as bonded within 1.22 times the sum of their covalent radii plus 0.1 Å, and hollows of different stacking aren't told apart.", "search": "The learned potential PET-MAD began 18 scans and 40 guesses with the bonds half made, and refined the lowest, which it also tried at 24 other places. Another learned potential climbed from 32 copies of the lowest tops. DFT tried 3 of the lowest paths, and a lower one may exist. Moves between sites and conformers are taken to be faster than the step. One calculator jumped between all these structures, which is the likely cause of any warning on its trajectory's energy.", "known_errors": ["Against 15 barriers of small molecules on Ru, Rh, Ir and NiAl, derived from measurements (three are those of functionals that match molecular beams, one of them RPBE), the mean absolute error was 0.41 eV (46% of the mean size) in rev-vdW-DF2, 0.50 (55%) in r²SCAN+rVV10, 0.35 (39%) in optB88-vdW and 0.16 (18%) in RPBE. On average rev-vdW-DF2 put the 7 from the gas 0.56 eV (77%) too low, the 5 splittings on the surface 0.29 eV (31%) too low and the 3 recombinations 0.28 eV (22%) too high. In rev-vdW-DF2, 29 differences between them of over 0.2 eV (0.87 on average) were 58% off, and 86% had the right sign. So rev-vdW-DF2 missed our pass mark (0.2 eV and 25%, with differences under 50% off and 85% right in sign). RPBE met it. Trends between faces are barely tested. No measured case had a halogen, a precursor or a large ligand, or was on Mo or a silicide.", "A random 162 steps were searched again on PET-MAD alone, about three times as hard and from another seed. In rev-vdW-DF2 its top was over 0.1 eV lower (about 14% of a typical barrier) in 24, and that much higher in 11. Only 10 of the lower ones were converged saddles that lead to the products, and those were at most 0.5 eV lower.", "As a test of the program alone, VASP made r²SCAN+rVV10 single points on the same structures for 1099 steps of smaller fragments without spin. Its barriers differed from our DFT code's by a mean 0.004 eV (0.6% of their mean size), and by at most 0.03."], "outcome": "The top is a saddle that was converged on DFT's forces, with a negative curvature along its mode. DFT relaxations from its two sides gave the structures before and after it. Those could stop at 0.05 eV/Å, so either may be a shelf and no true minimum.", "top_above_the_reactants_eV": {"rev-vdW-DF2": 1.15, "r²SCAN+rVV10": 1.2, "optB88-vdW": 1.25, "RPBE": 1.57, "range": "0.42 eV, 32% of their mean size (0.10 eV without RPBE)"}, "top_above_the_free_molecule_eV": {"rev-vdW-DF2": 0.15, "r²SCAN+rVV10": 0.08, "optB88-vdW": 0.24, "RPBE": 1.05, "range": "0.97 eV, 255% of their mean size (0.16 eV without RPBE)", "signs": "agree"}, "reaction_energy_eV": {"rev-vdW-DF2": -0.45, "r²SCAN+rVV10": -0.54, "optB88-vdW": -0.42, "RPBE": -0.08, "range": "0.46 eV, 123% of their mean size (0.12 eV without RPBE)", "signs": "agree"}, "rates": {"about": "By transition-state theory, at kT/h over the highest in free energy of the top and the two sides, with no tunnelling, diffusion or count of equivalent paths. Where two fragments meet, a constant is per site, and is to be multiplied by both coverages. The adsorbate's atoms vibrate harmonically on a rigid slab, with imaginary modes and those under 50 cm⁻¹ raised to that, which understates the entropy of what is loosely bound.", "°C": [200, 300, 400], "forward": {"rev-vdW-DF2_zero_point_change_to_the_top_eV": -0.18, "rev-vdW-DF2_prefactor_over_the_top_at_300_°C_per_s": "2.5e+11", "log10_rate_constant_per_s": {"rev-vdW-DF2": [1.0, 2.8, 4.1], "r²SCAN+rVV10": [0.5, 2.4, 3.8], "optB88-vdW": [0.0, 2.0, 3.4], "RPBE": [-3.4, -0.8, 1.0], "range": [4.4, 3.6, 3.1], "range_without_RPBE": [1.0, 0.8, 0.7]}}, "backward": {"rev-vdW-DF2_zero_point_change_to_the_top_eV": -0.06, "rev-vdW-DF2_prefactor_over_the_top_at_300_°C_per_s": "6.5e+12", "log10_rate_constant_per_s": {"rev-vdW-DF2": [-3.7, -0.8, 1.2], "r²SCAN+rVV10": [-5.2, -2.0, 0.2], "optB88-vdW": [-4.4, -1.3, 0.8], "RPBE": [-4.2, -1.2, 0.9], "range": [1.5, 1.2, 1.0], "range_without_RPBE": [1.5, 1.2, 1.0]}}, "from_the_gas": {"about": "Of an ideal gas that is trapped at every collision, and then either leaves or takes this step, on 15 sites a nm².", "collisions_per_site_and_s_at_10_Pa": [14000.0, 13000.0, 12000.0], "log10_chance_per_collision": {"rev-vdW-DF2": [-5.6, -5.4, -5.3], "r²SCAN+rVV10": [-4.9, -4.9, -4.8], "optB88-vdW": [-6.6, -6.3, -6.0], "RPBE": [-15.2, -13.4, -12.0], "range": [10.3, 8.5, 7.2], "range_without_RPBE": [1.7, 1.4, 1.2]}}}, "in_rev-vdW-DF2": {"apart": {"CH3NH2*": "N to 1 Si", "CH2NH2*": "C to 1 Si; N to 1 Ti", "H*": "H to 1 Si"}, "along_the_path": {"before": {"eV_against_the_top_on_the_structures_mesh": -1.09, "parting_C1–H3_Å": 1.1, "bonded": "N to 1 Si"}, "top": {"eV_against_the_top_on_the_structures_mesh": 0.0, "parting_C1–H3_Å": 1.66, "bonded": "C to 1 Ti; H to 1 Si and 1 Ti; N to 1 Si"}, "after": {"eV_against_the_top_on_the_structures_mesh": -0.41, "parting_C1–H3_Å": 2.63, "bonded": "C to 1 Ti; H to 1 Si and 1 Ti; N to 1 Si"}}, "at_the_top": {"bonds_to_the_slab_Å": {"C1–Ti(s)": [2.4], "H3–Si(s)": [1.78], "H3–Ti(s)": [1.87], "N5–Si(s)": [1.92]}, "own_bonds_Å": {"C1–H2": 1.1, "C1–H4": 1.1, "C1–N5": 1.49, "N5–H6": 1.03, "N5–H7": 1.04}, "bader_charge_e": -0.7, "bader_charges_e": {"C1": -0.01, "H2": 0.02, "H3": -0.26, "H4": 0.04, "N5": -1.24, "H6": 0.38, "H7": 0.39}, "work_function_eV": {"clean": 4.95, "with_it": 4.27}, "d_band_centre_of_the_bonded_atoms_when_clean_eV": 1.01, "largest_move_of_a_slab_atom_Å": 0.35, "wavenumbers_cm-1": "857i 149 169 254 333 428 645 711 761 937 1025 1070 1192 1251 1380 1456 1542 2940 3001 3136 3266", "structure_Å": "C1 0.00 0.00 1.28; H2 0.12 0.57 2.21; H3 -0.13 1.51 0.59; H4 0.78 -0.77 1.24; N5 -1.32 -0.70 1.27; H6 -1.45 -1.39 2.03; H7 -2.10 -0.02 1.33; Ti(s) 0.44 0.68 -0.99; Si(s) 0.26 3.14 0.01; Si(s) -1.45 -1.43 -0.50"}}, "notes": ["No barrier was sought between the gas and its adsorbed state."], "run_times": ["a search for a fragment's poses with the learned potential PET-MAD (97 atoms): 359 s on 16 vCPUs (Intel Xeon).", "a search for a step's saddles with the learned potential PET-MAD (97 atoms): 1,038 s on 16 vCPUs (AMD EPYC).", "rev-vdW-DF2 search for a saddle and its ends in our DFT code, with the learned potential PET-MAD choosing the steps, 2 runs (97 atoms): 380 to 582 s each on 16 vCPUs (AMD EPYC).", "rev-vdW-DF2 relaxation of a slab in our DFT code (90 atoms): 52 s on 16 vCPUs (Intel Xeon).", "rev-vdW-DF2 single point on a slab in our DFT code, with a search for lower electronic states, 3 runs (90 to 97 atoms): 31 to 504 s each on 16 vCPUs (AMD EPYC, Intel Xeon).", "r²SCAN+rVV10 single point on a slab in our DFT code, with a search for lower electronic states, 2 runs (90 to 97 atoms): 119 to 253 s each on 16 vCPUs (AMD EPYC, Intel Xeon).", "optB88-vdW single point on a slab in our DFT code, with a search for lower electronic states, 2 runs (90 to 97 atoms): 33 to 62 s each on 16 vCPUs (AMD EPYC, Intel Xeon).", "RPBE single point on a slab in our DFT code, with a search for lower electronic states, 2 runs (90 to 97 atoms): 44 to 104 s each on 16 vCPUs (AMD EPYC, Intel Xeon).", "searches for saddles and their ends with a learned potential, and not DFT (97 atoms): 18 s on one shared H100.", "rev-vdW-DF2 force constants of an adsorbate by finite differences in our DFT code, 2 runs (97 atoms): 799 to 937 s each on 16 vCPUs (Intel Xeon)."]}